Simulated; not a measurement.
{"step": "HCOOH* → COOH* + H*", "covered_by": "hfac*, 2 in the cell, or 1.3 a nm²", "abbreviations": {"hfac": "hexafluoroacetylacetonate, C5HO2F6"}, "face": "Ru(0001)", "about": "Part of a network of reactions for the thermal atomic layer deposition of Ru on itself. The slab was cut from the crystal at rev-vdW-DF2's lattice (a = 2.711, c = 4.276 Å), and is 6.4 Å thick, with its lowest 50% of atoms held. In rev-vdW-DF2's tests of this slab with Cl, CO and an adatom, a finer k-mesh than the energies' moved an energy of adsorption by up to 0.01 eV (0.5%), a wider cell (where the site was the same) by 0.01 eV (0.6%), and more held layers by 0.07 eV (3.3%), where the percentages are of those energies' mean size.", "method": "Plane-wave PAW DFT in our DFT code. rev-vdW-DF2 made the structures and vibrations, from starts that learned potentials proposed, and r²SCAN+rVV10, optB88-vdW and RPBE are single points on those structures. optB88-vdW is close kin to rev-vdW-DF2, so their agreement shows little. RPBE has no dispersion, so it binds large fragments too weakly, to the slab and to each other. A star marks what is adsorbed. Energies are electronic, with no zero-point energy unless they say so. PET-MAD ran with D3 dispersion. The slab is Ru100, with its lowest 50 atoms held, in a cell of 1.59 nm² by 25 Å, with a dipole correction. Its k-mesh is 2×2 shifted for structures and 3×3 shifted for energies, which are extrapolated from a Gaussian smearing of 0.2 eV. Each energy had a search for lower electronic states. rev-vdW-DF2's also tested for a magnet, and the other methods have spin only where it found one. In a bond or a structure the slab's atoms are marked (s) and the layer's (l), and z is from the slab's highest atom under the layer alone. Atoms count as bonded within 1.22 times the sum of their covalent radii plus 0.1 Å, and hollows of different stacking aren't told apart. Wavenumbers are with the slab held still, so by the reduced mass the stretch of a bond to one of its atoms is too low, by up to about half where that atom is much the lighter. The layer is held still too, so the stretch of a heavy atom's bond to one of its light atoms can be several times too low. The layer's copies are spectators, and whatever the equation names is added to them. Every structure has that same count, which stay whole on the slab but are arranged anew, and its energy is taken against the layer alone, as its own search arranged it, which needn't be the lowest way. What is added can squeeze the spectators into the rest of a small cell, which can cost more than on a wide face at this coverage. Only a metal atom that is added, bare or in a complex, may bond to spectators, and not if one of its ligands is their like. Any other bond to one counts as another species, and so as another step. Whether such a layer would form, or last at a process's temperature, isn't tested here. Each reactant and product is at its lowest found, in a cell of its own with the whole layer.", "the_layer_alone_in_rev-vdW-DF2": {"copies_by_their_bonds": {"C to 1 Ru (×2); C to 2 Ru; O to 2 Ru (×2)": 2}}, "search": "The learned potential PET-MAD began 18 scans and 40 guesses with the bonds half made, tried tops in 80 further arrangements of the spectators, and refined the lowest. DFT tried 3 of its lowest paths, and a lower one may exist. Moves between sites, of the spectators too, are taken to be faster than the step.", "known_errors": ["Against 15 barriers of small molecules on Ru, Rh, Ir and NiAl, derived from measurements (three are those of functionals that match molecular beams, one of them RPBE), the mean absolute error was 0.41 eV (46% of the mean size) in rev-vdW-DF2, 0.50 (55%) in r²SCAN+rVV10, 0.35 (39%) in optB88-vdW and 0.16 (18%) in RPBE. On average rev-vdW-DF2 put the 7 from the gas 0.56 eV (77%) too low, the 5 splittings on the surface 0.29 eV (31%) too low and the 3 recombinations 0.28 eV (22%) too high. In rev-vdW-DF2, 29 differences between them of over 0.2 eV (0.87 on average) were 58% off, and 86% had the right sign. So rev-vdW-DF2 missed our pass mark (0.2 eV and 25%, with differences under 50% off and 85% right in sign). RPBE met it. Trends between faces are barely tested. No measured case had a halogen, a precursor or a large ligand, or was on Mo or a silicide.", "That check is of clean faces. Among spectators only two values were checked, water's binding among O on Ru and CO's barrier to burning among O on Rh (with 0.44 of a layer, against the measured 0.5), and the mean absolute error was 0.18 eV (20% of the mean size) in rev-vdW-DF2, 0.33 (37%) in r²SCAN+rVV10, 0.18 (21%) in optB88-vdW and 0.27 (30%) in RPBE. These are too few for a pass.", "A lower arrangement may exist. A fragment that is no step's reactant has seldom had such a start.", "Of 161 random states and tops on covered faces, a search twice as long from another seed found one lower by over 0.1 eV for 29 (18%), by 1.12 eV at most, and only a higher one for 25. It found one for 1 of the 2 that had none.", "In 14 random cases with no spin in the narrower cells, VASP's r²SCAN+rVV10 gave the saddles' heights over their two ends within 0.008 eV of this program's on average (1.0% of their mean size), and 0.04 eV at worst."], "outcome": "The top is a saddle that was converged on DFT's forces, with a negative curvature along its mode. DFT relaxations from its two sides gave the structures before and after it. Those could stop at 0.05 eV/Å, so either may be a shelf and no true minimum.", "top_above_the_reactants_eV": {"covered": {"rev-vdW-DF2": 0.41, "r²SCAN+rVV10": 0.25, "optB88-vdW": 0.56, "RPBE": 0.65, "range": "0.40 eV, 86% of their mean size (0.31 eV without RPBE)"}, "clean": {"rev-vdW-DF2": 0.22, "r²SCAN+rVV10": 0.06, "optB88-vdW": 0.34, "RPBE": 0.55}}, "top_above_the_free_molecule_eV": {"covered": {"rev-vdW-DF2": -0.73, "r²SCAN+rVV10": -1.09, "optB88-vdW": -0.66, "RPBE": 0.36, "range": "1.45 eV, 204% of their mean size (0.43 eV without RPBE)", "signs": "differ, but only by RPBE's"}, "clean": {"rev-vdW-DF2": -0.62, "r²SCAN+rVV10": -0.96, "optB88-vdW": -0.52, "RPBE": 0.36}}, "top_above_the_products_eV": {"covered": {"rev-vdW-DF2": 0.92, "r²SCAN+rVV10": 0.85, "optB88-vdW": 0.96, "RPBE": 0.98, "range": "0.13 eV, 14% of their mean size (0.11 eV without RPBE)"}, "clean": {"rev-vdW-DF2": 0.96, "r²SCAN+rVV10": 0.91, "optB88-vdW": 0.98, "RPBE": 1.09}}, "reaction_energy_eV": {"covered": {"rev-vdW-DF2": -0.51, "r²SCAN+rVV10": -0.6, "optB88-vdW": -0.4, "RPBE": -0.34, "range": "0.26 eV, 56% of their mean size (0.20 eV without RPBE)", "signs": "agree"}, "clean": {"rev-vdW-DF2": -0.73, "r²SCAN+rVV10": -0.86, "optB88-vdW": -0.64, "RPBE": -0.55}}, "rise_of_the_top_from_the_clean_face_eV": {"rev-vdW-DF2": -0.11, "r²SCAN+rVV10": -0.13, "optB88-vdW": -0.14, "RPBE": 0.0, "range": "0.14 eV, of values near zero (0.03 eV without RPBE)", "signs": "too near zero to tell"}, "rates": {"about": "By transition-state theory, at kT/h over the highest in free energy of the top and the two sides, with no tunnelling, diffusion or count of equivalent paths. Where two fragments meet, a constant is per site, and is to be multiplied by both coverages. The adsorbate's atoms vibrate harmonically on a rigid slab, with imaginary modes and those under 50 cm⁻¹ raised to that, which understates the entropy of what is loosely bound. They leave out the layer's own vibrations and the entropy of its arrangements.", "°C": [200, 300, 400], "forward": {"rev-vdW-DF2_zero_point_change_to_the_top_eV": -0.17, "rev-vdW-DF2_prefactor_over_the_top_at_300_°C_per_s": "1.6e+12", "log10_rate_constant_per_s": {"rev-vdW-DF2": [9.5, 10.0, 10.4], "r²SCAN+rVV10": [11.2, 11.5, 11.6], "optB88-vdW": [8.0, 8.8, 9.3], "RPBE": [7.0, 8.0, 8.7], "range": [4.2, 3.5, 2.9], "range_without_RPBE": [3.2, 2.7, 2.3]}}, "backward": {"rev-vdW-DF2_zero_point_change_to_the_top_eV": -0.03, "rev-vdW-DF2_prefactor_over_the_top_at_300_°C_per_s": "5.9e+12", "log10_rate_constant_per_s": {"rev-vdW-DF2": [3.2, 4.9, 6.2], "r²SCAN+rVV10": [4.0, 5.6, 6.7], "optB88-vdW": [2.9, 4.6, 5.9], "RPBE": [2.6, 4.4, 5.7], "range": [1.4, 1.2, 1.0], "range_without_RPBE": [1.1, 1.0, 0.8]}}, "from_the_gas": {"about": "Of an ideal gas that is trapped at every collision, and then either leaves or takes this step, on 15 sites a nm². It assumes a free way to where the path begins, which may be a ready hole in the layer, so the real chance may be orders of magnitude lower.", "collisions_per_site_and_s_at_10_Pa": [12000.0, 11000.0, 10000.0], "log10_chance_per_collision_if_the_way_in_is_free": {"rev-vdW-DF2": [0.0, 0.0, 0.0], "r²SCAN+rVV10": [0.0, 0.0, 0.0], "optB88-vdW": [0.0, 0.0, 0.0], "RPBE": [-7.5, -7.0, -6.5], "range": [7.5, 7.0, 6.5], "range_without_RPBE": [0.0, 0.0, 0.0]}}}, "in_rev-vdW-DF2": {"apart": {"HCOOH*": "O to 1 Ru", "H*": "H to 3 Ru", "COOH*": "O to 1 Ru; C to 1 Ru"}, "along_the_path": {"before": {"eV_against_the_top_on_the_structures_mesh": -0.03, "parting_C2–H3_Å": 1.18, "bonded": "O to 1 Ru (×2); C to 2 Ru; H to 1 Ru"}, "top": {"eV_against_the_top_on_the_structures_mesh": 0.0, "parting_C2–H3_Å": 1.4, "bonded": "O to 1 Ru (×2); C to 3 Ru; H to 1 Ru"}, "after": {"eV_against_the_top_on_the_structures_mesh": -0.66, "parting_C2–H3_Å": 2.91, "bonded": "O to 1 Ru (×2); C to 3 Ru; H to 3 Ru"}}, "at_the_top": {"bonds_to_the_slab_Å": {"O1–Ru(s)": [2.19], "C2–Ru(s)": [2.08, 2.33, 2.52], "H3–Ru(s)": [1.74], "O4–Ru(s)": [2.28]}, "own_bonds_Å": {"O1–C2": 1.27, "C2–H3": 1.4, "C2–O4": 1.43, "O4–H5": 0.99}, "bader_charge_e": -0.47, "bader_charges_e": {"O1": -1.07, "C2": 1.01, "H3": -0.0, "O4": -1.01, "H5": 0.59}, "work_function_eV": {"the_layer_alone": 5.59, "with_it": 5.38}, "wavenumbers_cm-1": "481i 105 179 211 262 320 521 637 684 722 857 1146 1350 1698 3497", "to_the_nearest_spectators_Å": ["O4–F(l) 2.90", "O4–O(l) 3.10"], "structure_Å": "O1 0.00 0.00 2.04; C2 1.00 0.64 1.58; H3 2.25 0.02 1.74; O4 1.16 1.97 2.08; H5 0.38 2.17 2.65; Ru(s) -0.54 0.10 -0.08; Ru(s) 2.25 0.11 0.01; Ru(s) 0.85 2.50 -0.12; F(l) 4.03 2.09 2.49; O(l) 0.79 5.02 1.64"}}, "notes": ["Some of the clean face's values are from a cell of another width."], "doubts": ["The barrier to getting through the layer from the gas has no estimate here, and may be what limits this step.", "Some of these results are doubtful; see the notes after them."], "notes_on_the_results": {"doubts": ["In rev-vdW-DF2 1 of 4 starts of HCOOH* didn't stay as they were. The lowest of those became HCOO* + H*, 0.42 eV below the given state, which may be short-lived."]}, "run_times": ["a search for a fragment's layers with the learned potential PET-MAD (212 atoms): 6,185 s on 16 vCPUs (AMD EPYC).", "anneals by molecular dynamics, and relaxations with a learned potential, and not DFT (128 atoms): 89 s on one shared H100.", "relaxations with a learned potential, and not DFT (128 atoms): 2 s on one shared H100.", "rev-vdW-DF2 relaxation of a slab in our DFT code, 4 runs (128 atoms): 179 to 399 s each on 16 vCPUs (AMD EPYC, Intel Xeon).", "a run of our DFT code that needed more memory, 2 runs (128 to 133 atoms): 363 to 1,220 s each on 16 vCPUs (AMD EPYC).", "rev-vdW-DF2 single point on a slab in our DFT code, with a search for lower electronic states, 2 runs (128 to 133 atoms): 423 to 447 s each on 32 vCPUs (AMD EPYC).", "a search for a fragment's poses with the learned potential PET-MAD (105 atoms): 618 s on 16 vCPUs (AMD EPYC).", "a search for a step's saddles with the learned potential PET-MAD, 2 runs (105 to 133 atoms): 1,559 to 2,680 s each on 16 vCPUs (AMD EPYC, Intel Xeon).", "a search for a fragment's poses among spectators with the learned potential PET-MAD (133 atoms): 617 s on 16 vCPUs (AMD EPYC).", "rev-vdW-DF2 search for a saddle and its ends in our DFT code, with the learned potential PET-MAD choosing the steps (133 atoms): 1,522 s on 16 vCPUs (AMD EPYC).", "rev-vdW-DF2 single point on a slab in our DFT code, with a search for lower electronic states, 2 runs (128 atoms): 69 to 893 s each on 16 vCPUs (AMD EPYC).", "r²SCAN+rVV10 single point on a slab in our DFT code, with a search for lower electronic states, 2 runs (128 to 133 atoms): 378 to 574 s each on 16 vCPUs (AMD EPYC, Intel Xeon).", "optB88-vdW single point on a slab in our DFT code, with a search for lower electronic states, 2 runs (128 to 133 atoms): 141 to 264 s each on 16 vCPUs (AMD EPYC, Intel Xeon).", "RPBE single point on a slab in our DFT code, with a search for lower electronic states, 2 runs (128 to 133 atoms): 108 to 119 s each on 16 vCPUs (AMD EPYC).", "rev-vdW-DF2 force constants of an adsorbate by finite differences in our DFT code (133 atoms): 1,481 s on 16 vCPUs (Intel Xeon)."]}